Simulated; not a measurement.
{"formula": "Be2CoBr6", "space_group": "C2/c", "property": "relaxed structure and formation energy", "method": {"name": "r²SCAN+U+rVV10 (U = 2.3 eV on Co)", "program": "dft", "known_error": "On oxides and halides with a U in our tests, it missed measured formation enthalpies by 0.03 eV per atom and volumes by 2% on average. Its competing phases and elements may have used any of our builds. Put on one zero, their energies agreed within 0.13 meV per atom in nine of ten, but about one magnetic run in fifty ended in another state."}, "notes": ["A learned potential took the relaxation's first steps, and DFT finished it. No distortion of lower symmetry was looked for, except any that an order of spins or orbitals brings, so the crystal may be unstable against one.", "The hull is built from a list of measured and predicted phases of these elements, in the same method. Most of those were relaxed by a learned potential and then loosely by DFT, which in a few left the potential's cell as it was.", "The energies of the metals with a U, and of O₂, F₂ and Cl₂, each have a shift that is fitted to measured formation enthalpies.", "A label such as Br1 counts that element's sites, in the structure's order.", "The formation energy is relative to hcp Be, Co's fitted energy and solid Br₂.", "Our list of phases has no other structure of this formula, so none was compared.", "In our tests on five chlorides and bromides, the gap in r²SCAN with a U was up to 1.5 eV too narrow.", "r²SCAN+U+rVV10 can choose the wrong magnetic order, or give one to a crystal that really has none."], "caution": "Some of these results are doubtful; see the notes after them.", "values": {"formation_energy_eV_per_atom": -0.95, "energy_above_hull_meV_per_atom": 34, "band_gap_eV": 2.99, "gap_is_direct": false, "least_direct_gap_eV": 3.0, "density_g_per_cm3": 3.91, "volume_Å3_per_atom": 26.24, "magnetic_order": "antiferromagnetic", "kind_of_order_is_decided_in_this_method": true, "net_moment_μB_per_formula_unit": 0.0, "dimensions_of_bonding": 3, "is_polar": false, "nearest_neighbours_Å": {"Be–Br": 2.18, "Co–Br": 2.42}, "neighbours": {"Be": "4 Br (2 at 2.18, 1 at 2.19 and 1 at 2.21 Å) [BeBr₄ tetrahedron, angles 106 to 117°]", "Co": "4 Br (2 at 2.42 and 2 at 2.44 Å) [CoBr₄ tetrahedron, angles 100 to 123°]", "Br1": "1 Be at 2.18 Å and 1 Co at 2.44 Å", "Br2": "1 Be at 2.19 Å and 1 Co at 2.42 Å", "Br3": "2 Be at 2.18 and 2.21 Å (114° apart)"}, "shortest_distances_of_other_pairs_Å": {"Be–Be": 3.68, "Be–Co": 3.86}, "lowest_mixture_of_other_formulas": [{"formula": "BeBr2", "space_group": "Ibam", "share_of_atoms": 0.667, "formation_energy_eV_per_atom": -1.137, "structure_is_from": "the Materials Project"}, {"formula": "CoBr2", "space_group": "P-3m1", "share_of_atoms": 0.333, "formation_energy_eV_per_atom": -0.679, "structure_is_from": "the Materials Project"}], "energy_above_that_mixture_meV_per_atom": 34}, "structure": {"cell": {"a": 13.025, "b": 12.972, "c": 6.112, "beta": 113.83}, "sites": [["Be", "8f", 0.2109, 0.079, 0.3187], ["Co", "4e", 0, 0.2984, 0.25], ["Br", "8f", 0.1105, 0.403, 0.5966], ["Br", "8f", 0.1214, 0.21, 0.0983], ["Br", "8f", 0.1605, 0.0675, 0.6174]], "relaxed_in": "r²SCAN+U+rVV10 (U = 2.3 eV on Co)", "before_relaxation": {"source": "a calculated one from the Alexandria database", "space_group": "C2/c", "cell": {"a": 13.347, "b": 13.753, "c": 6.276, "beta": 114.86}, "sites": [["Be", "8f", 0.2292, 0.0774, 0.3512], ["Co", "4e", 0, 0.2788, 0.25], ["Br", "8f", 0.1008, 0.3822, 0.5826], ["Br", "8f", 0.1163, 0.1878, 0.1165], ["Br", "8f", 0.1957, 0.0648, 0.6652]]}}, "notes_on_the_results": {"notes": ["The crystal's relaxation moved far from the starting structure.", "Through its 4 Br, Be shares corners with 2 Be (Be–Br–Be 114°) and 2 Co. Through its 4 Br, Co shares corners with 4 Be.", "Occupations of the d shells' natural orbitals, out of 1 for each spin, with U = 2.3 eV on Co: Co, majority 1.00 × 5 and minority 1.00, 0.99, 0.13, 0.11, 0.10.", "The electrons with a U may settle in several states, and this is the lowest that a search found in this cell.", "The band gap is indirect, from a point near k = (0.36, 0.07, −0.07) to the zone-boundary point k = (1, 0, −0.5). The least direct gap lies at a point near k = (0.4, 0, −0.1). Here k is in the reciprocal axes of the conventional cell."]}, "run_times": {"relaxation_and_ground_state": ["The learned potential PET-OMat, first guess at the structure, which DFT may not use (18 atoms): 6 s on 4 vCPUs (AMD EPYC).", "r²SCAN+U+rVV10 single point, 15 runs (spin-polarised): from 5 s (18 atoms, 24 k-points, light settings) to 33 s (36 atoms, 12 k-points, light settings) on 16 vCPUs, summing to 3.7 min.", "r²SCAN+U+rVV10 single point, 5 runs (18 atoms, light settings): from 16 s (18 k-points) to 42 s (18 k-points, spin-polarised) on 4 vCPUs (Intel Xeon), summing to 2.7 min.", "r²SCAN+U+rVV10 search for the lowest filling of the orbitals, 2 runs (18 atoms, 12 k-points, spin-polarised, light settings): 67 s to 4.0 min each on 4 vCPUs (Intel Xeon).", "r²SCAN+U+rVV10 relaxation (18 atoms, 24 k-points, spin-polarised, 7 steps): 11 s on 16 vCPUs (AMD EPYC).", "r²SCAN+U+rVV10 single point with band energies, 3 runs (18 atoms, 90 k-points, spin-polarised): from 47 s (bands at 30 k-points) to 78 s (bands at 69 k-points) on 16 vCPUs (Intel Xeon), summing to 2.9 min.", "Together these used 2.3 vCPU-hours."]}}